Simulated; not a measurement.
{"formula": "Sb2Te2Se", "space_group": "R-3m", "property": "point defect", "of": {"defect": "Te vacancy"}, "method": {"name": "r²SCAN+rVV10 supercell at one k-point, searched from several starting structures in PBEsol, corrected for its size, and set against HSE06's band edges", "program": "VASP 6.6.1, with our DFT code for the band edges and the permittivity, and pydefect 0.10.1 for the correction", "known_error": "Seven anion vacancies' levels were 0.6 eV from measured ones on average; formation energies were 0.5 eV off for Schottky and Frenkel pairs, nearly all in halides, and a like calculation of neutral oxygen vacancies was 0.8 eV off."}, "notes": ["Charges from +2 to 0 were calculated, in a supercell of 50 atoms whose images lie 11.1 Å apart. There, at one mean-value k-point, away from Γ, VASP relaxed seven defect structures with PBEsol, and then, with r²SCAN+rVV10, the best at each charge that the defect held. A relaxation stops, often at its first step in the second functional, once it is predicted to gain under 4 meV more in the first or 8 meV in the second, and that gain is counted. One that runs out of steps may have up to 50 meV left. The size correction (after Kumagai and Oba) uses a static permittivity of 20 to 151 by axis, from our DFT code's perturbation theory with r²SCAN. That functional gives this crystal a direct gap of only 0.21 eV, so the permittivity is a rough one, from a coarse k-mesh that avoids the points of high symmetry.", "The remaining notes are on the crystal's structure and ground state.", "The ground state's two gaps alone don't show whether spin–orbit coupling has inverted the bands.", "Without spin–orbit coupling, a narrow gap in r²SCAN+rVV10 of a compound of Sb, Te, Hg or Tl can be too wide as well as too narrow.", "With spin–orbit coupling a gap in r²SCAN+rVV10 is usually too narrow, unless the bands are inverted, so it needn't be nearer the real one than the gap without."], "caution": "Some of these results are doubtful; see the notes after them.", "values": {"host_band_gap_eV": 0.35, "stable_charges": [2, 0], "further_charges_may_be_stable": true, "transition_levels": [{"charges": "+2/0", "above_valence_band_eV": 0.17, "below_conduction_band_eV": 0.17}], "formation_energy_with_fermi_level_at_valence_band_top_eV": {"+2": 0.99, "0": 1.34}, "formation_energy_with_fermi_level_in_mid_gap_eV": 1.34, "growth_for_these_energies": {"favours_the_defect": "most", "chemical_potentials_from_elements_at_0_K_eV": {"Te": -0.25}, "in_equilibrium_with": ["elemental Sb", "solid Sb₂Se₃ from the Materials Project"]}, "opposite_growth": {"chemical_potentials_from_elements_at_0_K_eV": {"Te": 0.0}, "in_equilibrium_with": ["elemental Te"], "adds_to_formation_energy_eV": 0.25}}, "structure": {"cell": {"a": 4.199, "c": 30.499}, "sites": [["Sb", "6c", 0, 0, 0.3919], ["Te", "6c", 0, 0, 0.218], ["Se", "3a", 0, 0, 0]], "relaxed_in": "r²SCAN+rVV10", "starting_structure": "a measured one from the Crystallography Open Database"}, "ground_state": {"method": "r²SCAN+rVV10", "program": "our DFT code", "energy_above_hull_meV_per_atom": 0, "magnetic_order": "none"}, "notes_on_the_results": {"notes": ["Aligned by the mean electrostatic potential, HSE06's valence-band top lies 0.12 eV below r²SCAN+rVV10's, and its conduction-band bottom 0.06 eV above r²SCAN+rVV10's, whose gap is 0.16 eV with the supercell's settings. These values leave out spin–orbit coupling, which narrows the ground state's gap by 0.11 eV. Unless it is said below, a deep level stays put while those edges move, so its depth changes by that edge's shift.", "The level (+2/0) is where those two charges cross, but the charge +1 may be stable between them, since not every starting structure settled in the search for a distortion that traps its electron. The charge of 0 may not be stable at all, since the state at a charge of +1 may lie lower.", "At a charge of +2, its 3 nearest Sb (at first 2.98 Å away) move about 0.2 Å outwards. At a charge of 0, its 3 nearest Sb (at first 2.98 Å away) move by up to 0.1 Å outwards and 0.3 Å inwards.", "No run was made at a negative charge, since the search stops where PBEsol shows no level of the defect's own for more electrons, so such a state isn't ruled out. Not every starting structure settled in the search for a distortion that traps an electron at a charge of +2, so a lower state at a charge of +1 may have been missed.", "These further numbers aren't settled. With a calculated band mass of 0.14 free-electron masses, a hydrogen-like model would bind the electron at a charge of +1 by under 0.01 eV.", "The remaining notes are on the crystal's structure and ground state.", "Learned potentials relaxed some other structures of this formula and put them higher, and DFT didn't calculate them, so one may still be lower."]}, "run_times": {"this_property": ["Our DFT code, r²SCAN single point, 2 runs (5 atoms): 6 s (100 k-points) and 8 s (338 k-points) on 4 vCPUs (AMD EPYC).", "Our DFT code, r²SCAN single point with band energies, 4 runs (5 atoms): from 3 s (121 k-points, bands at 4 k-points) to 10 s (169 k-points, bands at 88 k-points) on 4 vCPUs (AMD EPYC), summing to 22 s.", "Our DFT code, HSE06 single point with band energies, 4 runs (5 atoms, 100 k-points): from 37 s (bands at 3 k-points) to 56 s (bands at 4 k-points) on 16 vCPUs (AMD EPYC), summing to 3.1 min.", "Our DFT code, r²SCAN DFPT permittivity and Born charges with their ground state (5 atoms, 64 k-points): 3.5 min on 4 vCPUs (AMD EPYC).", "Our DFT code, r²SCAN DFPT Γ-point phonons with their ground state (5 atoms, 64 k-points): 4.2 min on 4 vCPUs (AMD EPYC).", "pydefect, finite-size charge corrections, 5 runs: 2 to 3 s each on 4 vCPUs (Intel Xeon), summing to 13 s.", "Its runs, timed or not, include those on the perfect crystal, and any on an element, but not those behind its hull of competing phases."]}}